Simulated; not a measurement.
{"formula": "Ca8Mn3N8", "space_group": "C2/m", "property": "orbital make-up of the electronic states", "method": {"name": "r²SCAN, with Löwdin's projections of the states", "program": "our DFT code", "known_error": "In our tests on 61 crystals, our DFT code and VASP agreed within 0.05 eV on a centre and 1 point on a share nine times in ten, but another choice of orbitals often changes a share by 10 to 60% of itself, and typically moves a centre by 0.1 eV, or by 0.3 for an early metal's d and 0.7 for a metal's p."}, "notes": ["Our DFT code projects the states on free atoms' orbitals, made orthogonal by Löwdin's method, and our own script averages over energy, so counts and shares are approximate.", "A shell's centre is the mean energy of the middle 80% of its filled states, over all its element's atoms, and its marks are the means around their 10% and 90% points. Its count includes its share of the bonds, so a formally empty shell has one too.", "What a shell has below the lowest energy that is counted, as in the 2s bands of N, O and F, is left out, so its count can be short.", "Energies are from the Fermi level, and states are counted down to −12 eV. A shell may have gaps between its marks, so its centre is a mean and needn't be a level. Weight in a distant band can pull a mark far out, and the centre too.", "Densities of states are of both spins, and are converged to about 5%, except beside narrow peaks and in dips. Those at the Fermi level are averaged over about 0.1 eV, so beside a steep edge they take in its tail.", "The rest of the states lies in shells that aren't named, such as most elements' outer s, or in no orbital, as between the atoms. Most metals' empty p shells aren't projected on, so their neighbours' counts and shares take in part of that weight.", "The empty d shell of Ca is projected on for the shares, and not for the counts.", "The d shell of Ca is wide enough to take in part of the neighbours' states, so its weight at the Fermi level can be too high.", "The remaining notes are on the crystal's structure and ground state.", "r²SCAN can give a metal moments that are too large, or that the real one lacks, and can choose the wrong order."], "caution": "The crystal's structure or ground state is in some doubt; see the notes after the results.", "structure": {"cell": {"a": 17.885, "b": 4.962, "c": 7.204, "beta": 107.05}, "sites": [["Ca", "4i", 0.0927, 0, 0.4728], ["Ca", "4i", 0.1682, 0, 0.9614], ["Ca", "4i", 0.3033, 0, 0.6938], ["Ca", "4i", 0.47, 0, 0.2535], ["Mn", "2a", 0, 0, 0], ["Mn", "4i", 0.3104, 0, 0.2922], ["N", "4i", 0.0302, 0, 0.7696], ["N", "4i", 0.2182, 0, 0.3225], ["N", "4i", 0.3226, 0, 0.0659], ["N", "4i", 0.3944, 0, 0.4973]], "relaxed_in": "r²SCAN", "starting_structure": "a calculated one from the Materials Project"}, "values": {"filled_shells": {"Mn 3d": {"electrons_per_atom": 5.4, "centre_eV": -3.02, "lower_mark_eV": -4.8, "upper_mark_eV": -0.5}, "N 2p": {"electrons_per_atom": 4.6, "centre_eV": -3.13, "lower_mark_eV": -4.6, "upper_mark_eV": -1.5}}, "states_at_the_fermi_level_per_eV_per_atom": 0.26, "mean_states_per_eV_per_atom_in_ranges_from_the_fermi_level": {"−1.5 to 0 eV": 0.3, "−0.3 to 0 eV": 0.37, "0 to 0.3 eV": 0.17, "0 to 1.5 eV": 0.27}, "shares_at_the_fermi_level_percent": {"Mn 3d": 45, "N 2p": 38, "Ca 3d": 12, "the rest": 6}, "states_at_the_fermi_level_per_eV_per_atom_of_its_element": {"Ca 3d": 0.071, "Mn 3d": 0.73, "N 2p": 0.23}}, "ground_state": {"method": "r²SCAN", "program": "our DFT code", "energy_above_hull_meV_per_atom": 39, "magnetic_order": "ferrimagnetic"}, "notes_on_the_results": {"notes": ["Within 1.5 eV of the Fermi level the density of states, per eV and atom and averaged over about 0.1 eV, is highest (0.51) at the upper end of that range. Within 1.5 eV of the Fermi level it is lowest (0.091) at −0.85 eV.", "The remaining notes are on the crystal's structure and ground state.", "Without a U, r²SCAN may turn an insulating nitride with moments into a metal: in our tests HSE06 opened a gap of over 0.3 eV in 12 of 40 such metals."]}, "run_times": {"this_property": ["Our DFT code, r²SCAN single point with density of states, 2 runs (19 atoms, 320 k-points, 1,960-point k-mesh for the density of states, spin-polarised): 8.7 to 14 min each on 16 vCPUs (AMD EPYC).", "Of these, the runs added for the analysis of the shells (methods run: r²SCAN) used 3.7 vCPU-hours.", "Of these, the runs added for the analysis of the Fermi level (methods run: r²SCAN) used 2.3 vCPU-hours.", "A calculation may also rest on runs that weren't added for it."]}}